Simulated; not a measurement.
{"formula": "La3Sn7", "space_group": "Cmmm", "property": "Raman spectrum", "method": {"name": "harmonic modes at Γ, from force constants by perturbation theory in r²SCAN", "program": "The DFT code, with our own scripts for the modes and their symmetries", "known_error": "In our tests on 8 metals, half of 23 measured Raman lines were met within 2.1%, but three were 13 to 15% off."}, "notes": ["The lines' areas aren't calculated.", "The k-points can move a metal's low modes far: in our tests a denser mesh raised one by half in one metal, and made a large imaginary one real in another.", "The values leave out spin–orbit coupling."], "caution": "Some of these results are doubtful; see the notes after them.", "values": {"lines_allowed_by_symmetry": 12, "strongest_line_cm-1": null, "strongest_line_percent_of_area": null, "strongest_line_efficiency_1e-9_per_cm_per_sr": null, "total_efficiency_1e-9_per_cm_per_sr": null, "lines": [{"frequency_cm-1": 42, "symmetry": "B3g", "kinetic_energy_and_motion": "Sn 96%"}, {"frequency_cm-1": 44, "symmetry": "B1g", "kinetic_energy_and_motion": "Sn 98%"}, {"frequency_cm-1": 61, "symmetry": "B3g", "kinetic_energy_and_motion": "Sn 63%, La 37%"}, {"frequency_cm-1": 70, "symmetry": "B1g", "kinetic_energy_and_motion": "Sn 51%, La 49%"}, {"frequency_cm-1": 73, "symmetry": "Ag", "kinetic_energy_and_motion": "Sn 57%, La 43%"}, {"frequency_cm-1": 90, "symmetry": "Ag", "kinetic_energy_and_motion": "Sn 99%"}, {"frequency_cm-1": 96, "symmetry": "B3g", "kinetic_energy_and_motion": "Sn 100%"}, {"frequency_cm-1": 110, "symmetry": "B1g", "kinetic_energy_and_motion": "Sn 73%, La 27%"}, {"frequency_cm-1": 117, "symmetry": "Ag", "kinetic_energy_and_motion": "Sn 95%"}, {"frequency_cm-1": 124, "symmetry": "B3g", "kinetic_energy_and_motion": "La 59%, Sn 41%"}, {"frequency_cm-1": 131, "symmetry": "Ag", "kinetic_energy_and_motion": "La 52%, Sn 48%"}, {"frequency_cm-1": 149, "symmetry": "B1g", "kinetic_energy_and_motion": "Sn 78%, La 22%"}], "optical_modes_by_where_symmetry_allows_them": {"Raman": "4Ag + 4B1g + 4B3g", "infrared": "5B1u + 5B2u + 5B3u"}}, "structure": {"cell": {"a": 4.582, "b": 26.847, "c": 4.692}, "sites": [["La", "2a", 0, 0, 0], ["La", "4i", 0, 0.183, 0], ["Sn", "2c", 0.5, 0, 0.5], ["Sn", "4i", 0, 0.4072, 0], ["Sn", "4j", 0, 0.0939, 0.5], ["Sn", "4j", 0, 0.2858, 0.5]], "relaxed_in": "r²SCAN", "starting_structure": "a measured one from the Crystallography Open Database"}, "ground_state": {"method": "r²SCAN", "program": "dft", "energy_above_hull_meV_per_atom": 1, "magnetic_order": "none"}, "notes_on_the_results": {"notes": ["In r²SCAN the crystal has no gap, so any laser would be in resonance.", "In its harmonic spectrum, by frozen waves, a mode at Γ or on the zone's boundary is too soft, beside the calculation's noise, to be sure of its frequency or that it's real."]}, "run_times": {"this_property": ["r²SCAN DFPT Γ-point phonons with their ground state (10 atoms, 432 k-points): 36 min on 16 vCPUs (AMD EPYC)."]}}